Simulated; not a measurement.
{"reaction": "BCl2(OEt) → BCl(OEt) + Cl", "what": "Loss of Cl from dichloro(ethoxy)borane as a radical, in the gas", "ligands": {"OEt": "ethoxo"}, "about": "Each species is calculated as one uncharged molecule in vacuum, in its lowest form found, whatever its form in a real solid, liquid or vapour. Molecules are chosen to fill series, and some have never been made.", "series": ["Loss of Cl from MCl2(OEt) as a radical, in the gas", "Loss of X from B(OEt)X2 as a radical, in the gas", "Loss of Cl from BCl2Z as a radical, in the gas"], "method": {"program": "The DFT code, in Gaussian basis sets, with all electrons and scalar relativity (X2C).", "structures": "Shapes, conformers and spins were searched with the learned potential OrbMol-v2. The lowest few of each spin were then relaxed in PBE0-D3(BJ), which also gave the harmonic vibrations. That used x2c-TZVPPall on C and H, and the energies' basis on other atoms.", "energies": "Single points on those structures, each with a search for lower electronic states, in x2c-TZVPPall (quadruple zeta from K on) with added diffuse functions, and with no counterpoise correction. Open shells are unrestricted, and so is a singlet where that lowers it. Each species has the spin that is lowest in ωB97M-V, which is the main method. ωB97M(2) is a double hybrid.", "CCSD(T)": "On restricted Hartree–Fock orbitals, in x2c-TZVPPall, plus MP2's change on going to x2c-QZVPPall with added diffuse functions. Hf to Hg instead have cc-pwCVTZ-PP and cc-pwCVQZ-PP, with core potentials. The valence is correlated, with any shells just under it, and the rest is frozen. It isn't extrapolated to a complete basis.", "thermal_terms": "An ideal gas at 1 bar, of rigid rotors with PBE0-D3(BJ)'s unscaled harmonic vibrations. The entropy of modes under about 100 cm⁻¹ is damped by Grimme's formula. Only one conformer counts, so entropies and free energies of floppy molecules are rough. All the methods share these terms, and the spin–orbit shift.", "charges_and_bond_orders": "Intrinsic charges and spin populations come from the DFT code's own form of intrinsic atomic orbitals, and bond orders are Wiberg–Mayer indices in similar orbitals.", "spin_orbit_coupling": "Only degenerate radicals' first-order lowering is counted, from their PBE0 orbitals, or for a free atom from the DFT code's built-in PBE atom."}, "check_against_measurements": "This reaction counts as unchecked, as the check had too few cases like it. On 36 measured main-group bond enthalpies (nearly all to H, halogens or alkyls, and none of them to Ga or In), ωB97M-V is off by a mean of 10 kJ/mol (3.1%), and passes the marks that were set beforehand.", "check_of_the_search": "Of 139 random reactions that were searched again, with 2.5 times the effort and other random starts, 0 of 263 species and 2 of 32 saddles came out over 4 kJ/mol lower. The largest fall in a barrier was 41 kJ/mol (13%). The reaction enthalpies moved by a mean of 0.1 kJ/mol (0.04%). That leaves out 1 whose repeat hadn't ended.", "products_less_reactants": {"enthalpy_at_298_K_kJ_per_mol": {"ωB97M-V": 510.9, "PBE0-D3(BJ)": 494.8, "r²SCAN-D4": 489.2, "ωB97M(2)": 503.9, "CCSD(T)": 496.3}, "agreement": "The 5 values agree on its sign. They span 22 kJ/mol, or 4% of ωB97M-V's.", "its_parts_kJ_per_mol": {"ωB97M-V electronic energy": 519.6, "spin–orbit shift": -3.7, "PBE0-D3(BJ) zero-point energy": -9.1, "heating to 298 K": 4.0}, "PBE0-D3(BJ)_entropy_at_298_K_J_per_mol_K": 146, "ωB97M-V_Gibbs_energy_at_1_bar_kJ_per_mol": {"298 K": 467, "500 K": 437, "700 K": 408}, "D3(BJ)_dispersion's_part_of_PBE0's_value_kJ_per_mol": 6.8}, "the_broken_bond_in_PBE0-D3(BJ)": {"ligand": "Cl", "distances_Å": {"B–Cl": 1.765}, "bond_order": 1.12, "relaxed_force_constant_N_per_m": 322, "ligand's_intrinsic_charge_e": -0.12, "ligand's_Bader_charge_e": -0.71, "electronic_energy_to_part_the_unrelaxed_fragments_kJ_per_mol": 505, "their_relaxation_afterwards_kJ_per_mol": {"the rest": -2, "the ligand": 0}}, "ceilings_on_the_rate": {"method": "A rough ceiling, as no path was searched: the equilibrium constant, times the rate at which the two products would rejoin if every collision of hard spheres 5 Å across did so, and at most kT/h. A barrier to rejoining, a change of spin or the need to line up makes the real rate lower, perhaps by powers of ten. It's the forward rate alone, in the high-pressure limit, so a small molecule at a reactor's pressure can be far slower, and a surface far faster. The rates aren't checked against measurements, and an error of 10 kJ/mol changes one 8-fold at 300 °C. The methods share their entropies, whose error can be tenfold too, and isn't in the spread.", "200 °C": {"log10_of_the_rate_per_s": {"ωB97M-V": -38.9, "PBE0-D3(BJ)": -37.1, "r²SCAN-D4": -36.5, "ωB97M(2)": -38.1, "CCSD(T)": -37.3}, "spread_across_methods_in_powers_of_ten": 2.4, "in_ωB97M-V": {"set_by": "the products' parting", "ΔH_kJ_per_mol": 512, "log10_of_the_prefactor_of_exp(−ΔH/RT)_per_s": 17.6}}, "300 °C": {"log10_of_the_rate_per_s": {"ωB97M-V": -29.0, "PBE0-D3(BJ)": -27.6, "r²SCAN-D4": -27.1, "ωB97M(2)": -28.4, "CCSD(T)": -27.7}, "spread_across_methods_in_powers_of_ten": 2.0, "in_ωB97M-V": {"set_by": "the products' parting", "ΔH_kJ_per_mol": 512, "log10_of_the_prefactor_of_exp(−ΔH/RT)_per_s": 17.6}}, "400 °C": {"log10_of_the_rate_per_s": {"ωB97M-V": -22.1, "PBE0-D3(BJ)": -20.9, "r²SCAN-D4": -20.5, "ωB97M(2)": -21.6, "CCSD(T)": -21.0}, "spread_across_methods_in_powers_of_ten": 1.7, "in_ωB97M-V": {"set_by": "the products' parting", "ΔH_kJ_per_mol": 512, "log10_of_the_prefactor_of_exp(−ΔH/RT)_per_s": 17.6}}}, "species": [{"species": "BCl2(OEt)", "name": "dichloro(ethoxy)borane", "formula": "C2H5BCl2O", "spin": "singlet", "starts_relaxed": {"by the learned potential": 32, "by DFT, until clearly higher": 2}, "in_PBE0-D3(BJ)": {"bonds_to_the_centre": [{"ligand": "Cl", "count": 1, "distances_Å": {"B–Cl": 1.765}, "bond_order": 1.12, "relaxed_force_constant_N_per_m": 322, "ligand's_intrinsic_charge_e": -0.12}, {"ligand": "Cl", "count": 1, "distances_Å": {"B–Cl": 1.753}, "bond_order": 1.15, "relaxed_force_constant_N_per_m": 348, "ligand's_intrinsic_charge_e": -0.1}, {"ligand": "OEt", "count": 1, "distances_Å": {"B–O": 1.33}, "bond_order": 1.21, "relaxed_force_constant_N_per_m": 694, "ligand's_intrinsic_charge_e": -0.13}], "angles_degrees": {"Cl–B–Cl": [119], "Cl–B–O": [118, 123]}, "centre's_charge_e": {"intrinsic": 0.34, "Bader": 2.18}, "dipole_moment_D": 2.62, "highest_filled_level_eV": -8.87, "orbital_gap_eV": 8.53, "zero_point_energy_kJ_per_mol": 205.6, "entropy_at_298_K_J_per_mol_K": 361, "strongest_harmonic_infrared_bands_[cm⁻¹,km/mol]": [[970, 385], [1312, 72], [1366, 267], [1406, 82], [1448, 176]], "atoms_Å": "B 0.000 0.000 0.000; Cl -0.828 0.415 -1.502; Cl 1.701 0.392 0.158; C -2.120 -2.409 0.507; C -1.978 -1.002 1.029; O -0.609 -0.596 1.022; H -1.508 -3.100 1.088; H -1.816 -2.468 -0.539; H -3.161 -2.728 0.577; H -2.297 -0.934 2.069; H -2.570 -0.301 0.438"}}, {"species": "BCl(OEt)", "name": "chloro(ethoxo)boron", "formula": "C2H5BClO", "spin": "doublet", "⟨S²⟩_in_ωB97M-V": 0.752, "starts_relaxed": {"by the learned potential": 32, "by DFT, until clearly higher": 3}, "in_PBE0-D3(BJ)": {"bonds_to_the_centre": [{"ligand": "Cl", "count": 1, "distances_Å": {"B–Cl": 1.746}, "bond_order": 1.26, "relaxed_force_constant_N_per_m": 332, "ligand's_intrinsic_charge_e": -0.08}, {"ligand": "OEt", "count": 1, "distances_Å": {"B–O": 1.322}, "bond_order": 1.31, "relaxed_force_constant_N_per_m": 715, "ligand's_intrinsic_charge_e": -0.12}], "angles_degrees": {"Cl–B–O": [123]}, "centre's_charge_e": {"intrinsic": 0.2, "Bader": 1.52}, "centre's_intrinsic_spin_population": 0.88, "dipole_moment_D": 2.75, "highest_filled_level_eV": -5.96, "orbital_gap_eV": 4.35, "zero_point_energy_kJ_per_mol": 196.6, "entropy_at_298_K_J_per_mol_K": 342, "strongest_harmonic_infrared_bands_[cm⁻¹,km/mol]": [[829, 76], [1305, 61], [1372, 222], [1408, 102], [1452, 241]], "atoms_Å": "B 0.000 0.000 0.000; Cl -1.342 -0.954 0.580; C 0.847 2.074 -2.536; C 0.935 1.975 -1.036; O -0.158 1.199 -0.533; H 1.647 2.712 -2.915; H 0.946 1.089 -2.996; H -0.109 2.503 -2.839; H 1.877 1.521 -0.720; H 0.851 2.958 -0.570"}}, {"species": "Cl", "name": "chlorine atom", "formula": "Cl", "smiles": "[Cl]", "spin": "doublet", "⟨S²⟩_in_ωB97M-V": 0.752}], "run_times": ["search over shapes, conformers and spins, with the learned potential OrbMol-v2, 2 runs (10 to 11 atoms): 38 to 68 s each on 4 vCPUs (AMD EPYC).", "PBE0-D3(BJ) relaxations and vibrations, in the DFT code, 3 runs (1 to 11 atoms): 5 to 144 s each on 4 vCPUs (AMD EPYC, Intel Xeon).", "single points in four functionals, with PBE0's charges and bond orders, in the DFT code, 3 runs (1 to 11 atoms): 7 to 73 s each on 4 vCPUs (AMD EPYC, Intel Xeon).", "CCSD(T) in a triple-zeta basis, and MP2 in a quadruple-zeta one, in the DFT code (11 atoms): 38 s on 16 vCPUs (AMD EPYC).", "CCSD(T) in a triple-zeta basis, and MP2 in a quadruple-zeta one, in the DFT code (10 atoms): 139 s on 8 vCPUs (AMD EPYC).", "CCSD(T) in a triple-zeta basis, and MP2 in a quadruple-zeta one, in the DFT code (1 atoms): 4 s on 4 vCPUs (AMD EPYC).", "PBE0-D3(BJ) single points of the two unrelaxed fragments, in the DFT code (10 atoms): 7 s on 4 vCPUs (AMD EPYC)."]}